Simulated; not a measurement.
{"step": "SiCl2OCH(CH2N(CH3)2)(CH3)* → dmap* + SiCl2*", "abbreviations": {"dmap": "1-dimethylamino-2-propoxide, C5H12NO"}, "face": "δ-Ni₂Si(100)", "about": "Part of a network of reactions for the thermal atomic layer deposition of Ni2Si on itself. The slab was cut from the crystal at rev-vdW-DF2's lattice (a = 5.016, b = 3.715, c = 7.040 Å), and is 6.9 Å thick, with its lowest 44% of atoms held and Ni outermost. In rev-vdW-DF2 it had the lowest surface energy, by only 1 to 3%, of 57 endings of 9 low-index faces that aren't polar, each in its smallest cell, at chemical potentials midway between those of the film's equilibria with its two neighbouring solids. In rev-vdW-DF2's tests of this slab with Cl, CO and an adatom, a finer k-mesh than the energies' moved an energy of adsorption by up to 0.007 eV (0.5%), a wider cell (where the site was the same) by 0.009 eV (0.7%), and more held layers by 0.07 eV (5.0%), where the percentages are of those energies' mean size. The film is taken to be this form of the crystal, though it may grow in another, or be amorphous.", "method": "Plane-wave PAW DFT in our DFT code. rev-vdW-DF2 made the structures and vibrations, from starts that learned potentials proposed, and r²SCAN+rVV10, optB88-vdW and RPBE are single points on those structures. optB88-vdW is close kin to rev-vdW-DF2, so their agreement shows little, and RPBE has no dispersion, so it binds large fragments too weakly. A star marks what is adsorbed. Each fragment is alone in its cell on a clean face, where a film that grows is crowded and rough. Energies are electronic, with no zero-point energy unless they say so. The slab is Ni72Si36, with its lowest 48 atoms held, in a cell of 1.57 nm² by 25 Å, with a dipole correction. Its k-mesh is 2×2 shifted for structures and 2×2 shifted for energies, which are extrapolated from a Gaussian smearing of 0.2 eV. Each energy had a search for lower electronic states. rev-vdW-DF2's also tested for a magnet, and the other methods have spin only where it found one. Wavenumbers are with the slab held still, so by the reduced mass the stretch of a bond to one of its atoms is too low, by up to about half where that atom is much the lighter. Reactants and products are each at their lowest found, and apart, from runs that aren't among those timed here. Atoms count as bonded within 1.22 times the sum of their covalent radii plus 0.1 Å, and hollows of different stacking aren't told apart.", "search": "The learned potential PET-MAD began 18 scans and 40 guesses with the bonds half made, and refined the lowest, which it also tried at 24 other places. Another learned potential climbed from 32 copies of the lowest tops. DFT tried 3 of the lowest paths, and a lower one may exist. Moves between sites and conformers are taken to be faster than the step. One calculator jumped between all these structures, which is the likely cause of any warning on its trajectory's energy.", "known_errors": ["Against 15 barriers of small molecules on Ru, Rh, Ir and NiAl, derived from measurements (three are those of functionals that match molecular beams, one of them RPBE), the mean absolute error was 0.41 eV (46% of the mean size) in rev-vdW-DF2, 0.50 (55%) in r²SCAN+rVV10, 0.35 (39%) in optB88-vdW and 0.16 (18%) in RPBE. On average rev-vdW-DF2 put the 7 from the gas 0.56 eV (77%) too low, the 5 splittings on the surface 0.29 eV (31%) too low and the 3 recombinations 0.28 eV (22%) too high. In rev-vdW-DF2, 29 differences between them of over 0.2 eV (0.87 on average) were 58% off, and 86% had the right sign. So rev-vdW-DF2 missed our pass mark (0.2 eV and 25%, with differences under 50% off and 85% right in sign). RPBE met it. Trends between faces are barely tested. No measured case had a halogen, a precursor or a large ligand, or was on Mo or a silicide.", "A random 162 steps were searched again on PET-MAD alone, about three times as hard and from another seed. In rev-vdW-DF2 its top was over 0.1 eV lower (about 14% of a typical barrier) in 24, and that much higher in 11. Only 10 of the lower ones were converged saddles that lead to the products, and those were at most 0.5 eV lower.", "As a test of the program alone, VASP made r²SCAN+rVV10 single points on the same structures for 1099 steps of smaller fragments without spin. Its barriers differed from our DFT code's by a mean 0.004 eV (0.6% of their mean size), and by at most 0.03."], "outcome": "The top is a saddle that was converged on DFT's forces, with a negative curvature along its mode. DFT relaxations from its two sides gave the structures before and after it. Those could stop at 0.05 eV/Å, so either may be a shelf and no true minimum.", "top_above_the_reactants_eV": {"rev-vdW-DF2": 1.16, "r²SCAN+rVV10": 1.34, "optB88-vdW": 1.16, "RPBE": 1.25, "range": "0.18 eV, 15% of their mean size (0.18 eV without RPBE)"}, "reaction_energy_eV": {"rev-vdW-DF2": 0.4, "r²SCAN+rVV10": 0.35, "optB88-vdW": 0.52, "RPBE": 0.46, "range": "0.17 eV, 39% of their mean size (0.17 eV without RPBE)", "signs": "agree"}, "rates": {"about": "By transition-state theory, at kT/h over the highest in free energy of the top and the two sides, with no tunnelling, diffusion or count of equivalent paths. Where two fragments meet, a constant is per site, and is to be multiplied by both coverages. The adsorbate's atoms vibrate harmonically on a rigid slab, with imaginary modes and those under 50 cm⁻¹ raised to that, which understates the entropy of what is loosely bound.", "°C": [200, 300, 400], "forward": {"rev-vdW-DF2_zero_point_change_to_the_top_eV": -0.02, "rev-vdW-DF2_prefactor_over_the_top_at_300_°C_per_s": "4.9e+12", "log10_rate_constant_per_s": {"rev-vdW-DF2": [0.5, 2.6, 4.1], "r²SCAN+rVV10": [-1.4, 1.1, 2.8], "optB88-vdW": [0.5, 2.7, 4.2], "RPBE": [-0.5, 1.8, 3.5], "range": [1.9, 1.6, 1.4], "range_without_RPBE": [1.9, 1.6, 1.4]}}, "backward": {"rev-vdW-DF2_zero_point_change_to_the_top_eV": -0.01, "rev-vdW-DF2_prefactor_over_the_top_at_300_°C_per_s": "5.2e+12", "log10_rate_constant_per_s": {"rev-vdW-DF2": [4.7, 6.1, 7.1], "r²SCAN+rVV10": [2.2, 4.1, 5.4], "optB88-vdW": [5.9, 7.1, 8.0], "RPBE": [4.4, 5.8, 6.9], "range": [3.7, 3.0, 2.6], "range_without_RPBE": [3.7, 3.0, 2.6]}}}, "in_rev-vdW-DF2": {"apart": {"SiCl2OCH(CH2N(CH3)2)(CH3)*": "N to 1 Ni; Si to 2 Ni; Cl to 1 Ni", "dmap*": "O to 1 Ni and 1 Si; N to 1 Ni", "SiCl2*": "Si to 3 Ni; Cl to 1 Ni"}, "along_the_path": {"before": {"eV_against_the_top_on_the_structures_mesh": -1.15, "parting_O19–Si20_Å": 1.66, "bonded": "N to 1 Ni; Si to 1 Ni; Cl to 1 Ni"}, "top": {"eV_against_the_top_on_the_structures_mesh": 0.0, "parting_O19–Si20_Å": 2.37, "bonded": "N to 1 Ni; O to 1 Si; Si to 2 Ni"}, "after": {"eV_against_the_top_on_the_structures_mesh": -0.11, "parting_O19–Si20_Å": 3.06, "bonded": "N to 1 Ni; O to 1 Si; Si to 2 Ni"}}, "at_the_top": {"bonds_to_the_slab_Å": {"N10–Ni(s)": [2.07], "O19–Si(s)": [1.8], "Si20–Ni(s)": [2.18, 2.45]}, "own_bonds_Å": {"C1–C5": 1.51, "C5–C7": 1.52, "C7–N10": 1.5, "N10–C11": 1.49, "N10–C15": 1.49, "C5–O19": 1.45, "Si20–Cl21": 2.09, "Si20–Cl22": 2.09}, "bader_charge_e": -0.43, "bader_charges_e": {"C1": 0.02, "C5": 0.44, "C7": 0.29, "N10": -0.91, "C11": 0.29, "C15": 0.29, "O19": -1.28, "Si20": 1.71, "Cl21": -0.72, "Cl22": -0.74}, "work_function_eV": {"clean": 4.96, "with_it": 4.33}, "d_band_centre_of_the_bonded_atoms_when_clean_eV": -1.44, "largest_move_of_a_slab_atom_Å": 0.4, "wavenumbers_cm-1": "139i 32 62 65 79 88 96 117 127 140 182 191 224 232 260 278 302 314 330 350 387 448 488 502 504 523 567 789 839 887 907 977 981 1028 1076 1100 1131 1138 1166 1208 1267 1295 1346 1349 1365 1369 1400 1404 1425 1427 1436 1442 1442 1445 2801 2834 2899 2905 2923 2946 2980 3006 3013 3032 3044 3069", "structure_Å": "C1 0.00 0.00 3.13; H2 0.14 -0.94 2.58; H3 0.95 0.25 3.62; H4 -0.77 -0.15 3.90; C5 -0.37 1.12 2.18; H6 0.44 1.22 1.43; C7 -0.45 2.45 2.92; H8 0.58 2.69 3.23; H9 -1.06 2.35 3.84; N10 -0.97 3.61 2.13; C11 -2.42 3.74 2.42; H12 -2.58 3.91 3.50; H13 -2.96 2.84 2.10; H14 -2.82 4.61 1.87; C15 -0.31 4.85 2.63; H16 0.77 4.81 2.40; H17 -0.45 4.94 3.72; H18 -0.74 5.72 2.13; O19 -1.57 0.82 1.42; Si20 -3.33 -0.77 1.45; Cl21 -2.52 -2.12 2.83; Cl22 -4.50 0.48 2.67; Ni(s) -0.62 3.44 0.10; Si(s) -1.70 1.34 -0.29; Ni(s) -3.08 -0.50 -0.69; Ni(s) -4.37 -2.49 0.05"}}, "notes": ["Whatever has over nine atoms other than H is in a wider cell than the rest. Each energy is taken against its own cell's clean slab."], "run_times": ["a search for a fragment's poses with the learned potential PET-MAD (130 atoms): 1,025 s on 16 vCPUs (AMD EPYC).", "a search for a step's saddles with the learned potential PET-MAD (130 atoms): 2,228 s on 16 vCPUs (AMD EPYC).", "rev-vdW-DF2 search for a saddle and its ends in our DFT code, with the learned potential PET-MAD choosing the steps, 2 runs (130 atoms): 600 to 2,591 s each on 16 vCPUs (Intel Xeon).", "rev-vdW-DF2 relaxation of a slab in our DFT code (108 atoms): 70 s on 16 vCPUs (AMD EPYC).", "rev-vdW-DF2 single point on a slab in our DFT code, with a search for lower electronic states, 3 runs (108 to 130 atoms): 65 to 910 s each on 16 vCPUs (AMD EPYC, Intel Xeon).", "r²SCAN+rVV10 single point on a slab in our DFT code, with a search for lower electronic states, 2 runs (108 to 130 atoms): 272 to 426 s each on 16 vCPUs (AMD EPYC, Intel Xeon).", "optB88-vdW single point on a slab in our DFT code, with a search for lower electronic states, 2 runs (108 to 130 atoms): 59 to 76 s each on 16 vCPUs (AMD EPYC).", "RPBE single point on a slab in our DFT code, with a search for lower electronic states, 2 runs (108 to 130 atoms): 70 to 145 s each on 16 vCPUs (AMD EPYC, Intel Xeon).", "searches for saddles and their ends with a learned potential, and not DFT (130 atoms): 45 s on one shared H100.", "rev-vdW-DF2 force constants of an adsorbate by finite differences in our DFT code, 4 runs (130 atoms): 947 to 1,228 s each on 16 vCPUs (AMD EPYC)."]}